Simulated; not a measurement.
{"formula": "CaAlSiH", "space_group": "P3m1", "property": "Seebeck coefficient against doping and temperature", "of": {"carriers": "electrons"}, "method": {"name": "Boltzmann equation at a constant relaxation time, on r²SCAN's bands with spin–orbit coupling", "program": "The DFT code and BoltzTraP2 26.3.1", "known_error": "In our tests on 18 doped crystals with gaps under 1 eV in r²SCAN, it missed 76 measured coefficients by 24 μV/K in the median, and nine in ten by under 100."}, "notes": ["BoltzTraP2 interpolated the bands from 374 k-points that symmetry leaves distinct, and misses further points near the edges by about 1 meV.", "Each mass is that of one parabolic band with as many electrons and the same conductivity or Seebeck coefficient. Those are of the electrons alone, and count the undoped crystal's own among them.", "The values without an axis are for grains of all orientations side by side.", "While one sign of carrier conducts, the coefficient depends on how the relaxation time changes with energy, and not on its length. The second set of values has scattering in proportion to the density of states, which in doped crystals missed measurements by more, nearly always falling short, and sometimes had the wrong sign.", "The highest power factor is sought among the dopings of 10¹⁷ to 10²¹ per cm³ that give the coefficient the carriers' own sign, and leave the Fermi level within 0.5 eV of the gap.", "Doping only moves the Fermi level in the static crystal's bands, which is crude at 10²¹ per cm³. Phonon drag and polarons are left out, and whether the crystal can be so doped or so heated isn't calculated."], "caution": "Some of these results are doubtful; see the notes after them.", "structure": {"cell": {"a": 4.126, "c": 4.732}, "sites": [["Ca", "1a", 0, 0, 0], ["Al", "1b", "1/3", "2/3", 0.4578], ["Si", "1c", "2/3", "1/3", 0.5671], ["H", "1b", "1/3", "2/3", 0.0916]], "relaxed_in": "r²SCAN", "starting_structure": "a calculated one from the Materials Project"}, "values": {"net_doping_per_cm3": [1e+18, 1e+19, 1e+20, 1e+21], "seebeck_coefficient_microvolt_per_K": {"300 K": [-540, -343, -155, -34], "600 K": [-605, -420, -226, -68], "900 K": [-286, -445, -270, -99]}, "seebeck_coefficient_with_scattering_by_density_of_states_microvolt_per_K": {"300 K": [-500, -306, -130, -20], "600 K": [-528, -386, -195, -41], "900 K": [57, -359, -234, -62]}, "seebeck_coefficient_by_axis_microvolt_per_K": {"a": {"300 K": [-540, -343, -154, -34], "600 K": [-606, -419, -224, -66], "900 K": [-326, -446, -268, -96]}, "c": {"300 K": [-542, -346, -162, -42], "600 K": [-591, -433, -240, -83], "900 K": [-27, -432, -292, -125]}}, "conductivity_over_relaxation_time_1e18_per_ohm_m_s": {"300 K": [0.082, 0.81, 8.1, 73], "600 K": [0.081, 0.8, 7.9, 72], "900 K": [0.23, 0.8, 7.6, 70]}, "conductivity_over_relaxation_time_by_axis_1e18_per_ohm_m_s": {"a": {"300 K": [0.11, 1.1, 11, 99], "600 K": [0.11, 1.1, 11, 97], "900 K": [0.3, 1.1, 10, 94]}, "c": {"300 K": [0.019, 0.19, 1.9, 22], "600 K": [0.021, 0.2, 2.0, 23], "900 K": [0.096, 0.23, 2.1, 23]}}, "undoped_seebeck_coefficient_microvolt_per_K": {"600 K": -186, "900 K": -160}, "undoped_seebeck_coefficient_with_scattering_by_density_of_states_microvolt_per_K": {"600 K": 308, "900 K": 165}, "undoped_seebeck_coefficient_by_axis_microvolt_per_K": {"a": {"600 K": -267, "900 K": -211}, "c": {"600 K": 225, "900 K": 113}}, "undoped_conductivity_over_relaxation_time_1e18_per_ohm_m_s": {"600 K": 0.015, "900 K": 0.21}, "undoped_conductivity_over_relaxation_time_by_axis_1e18_per_ohm_m_s": {"a": {"600 K": 0.019, "900 K": 0.27}, "c": {"600 K": 0.0074, "900 K": 0.1}}, "undoped_carriers_of_each_sign_per_cm3": {"600 K": 1.1e+17, "900 K": 1.6e+18}, "fermi_level_above_the_conduction_band_bottom_eV": {"300 K": [-0.1, -0.04, 0.04, 0.27], "600 K": [-0.25, -0.13, 0.01, 0.26], "900 K": [-0.36, -0.24, -0.05, 0.25]}, "conductivity_mass_in_electron_masses": {"300 K": [0.35, 0.35, 0.35, 0.38], "600 K": [0.35, 0.35, 0.36, 0.39], "900 K": [0.37, 0.37, 0.37, 0.4]}, "seebeck_mass_in_electron_masses": {"300 K": [1.4, 1.4, 1.4, 1.1], "600 K": [1.3, 1.3, 1.3, 1.2], "900 K": [1.3, 1.3, 1.2, 1.2]}, "highest_power_factor_over_relaxation_time_1e10_W_per_m_K2_s": {"300 K": 19, "600 K": 46, "900 K": 76}, "doping_at_that_power_factor_per_cm3": {"300 K": 1e+20, "600 K": 3e+20, "900 K": 4e+20}, "seebeck_coefficient_at_that_power_factor_microvolt_per_K": {"300 K": -149, "600 K": -153, "900 K": -152}, "gap_of_these_bands_eV": 0.64}, "ground_state": {"method": "r²SCAN", "program": "dft", "energy_above_hull_meV_per_atom": 5, "magnetic_order": "none"}, "notes_on_the_results": {"notes": ["The undoped crystal's own electrons and holes change the coefficient by 10 μV/K or more up to 10¹⁸ per cm³ at 600 K and up to 10¹⁹ at 900 K, and the second set's often at heavier doping and lower temperature too. Those values hang on the gap, and on giving electrons and holes the same relaxation time. r²SCAN usually makes a gap too narrow. HSE06 gives these bands a gap of 0.89 eV.", "The bands have a gap of 0.64 eV, against a gap of 0.64 eV without spin–orbit coupling.", "Within 0.3 eV of their bottom, the conduction bands have minima at M (3 valleys). Valleys with a barrier of under 15 meV between them count as one.", "The undoped values hang on the gap, and the coefficient above all on the assumption that electrons and holes have the same relaxation time. At 600 and 900 K the two sets disagree even in its sign, so the bands alone don't settle it. At 300 K the gap is too wide for the sums to give them.", "The remaining notes are on the crystal's structure and ground state.", "At its size, the gap in r²SCAN is typically 20 to 40% too narrow, by our tests, and can be under half the real one."]}, "run_times": {"this_property": ["r²SCAN+SOC single point with band energies (4 atoms, 288 k-points, bands at 81 k-points): 30 s on 4 vCPUs (Intel Xeon).", "r²SCAN+SOC single point with band energies, 2 runs (4 atoms, 288 k-points): 7 s (bands at 164 k-points) and 8 s (bands at 169 k-points) on 16 vCPUs.", "BoltzTraP2, band interpolation and Boltzmann transport (4 atoms, 10 bands, 374 irreducible k-points): 9 s on 4 vCPUs (AMD EPYC).", "BoltzTraP2, band interpolation and search for valleys (4 atoms, 10 bands, 374 irreducible k-points): 7 s on 4 vCPUs (AMD EPYC).", "Together these used 7.1 vCPU-minutes."]}}